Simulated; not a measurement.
{"formula": "PaGeO4Br", "space_group": "C2/m", "property": "band gap", "method": {"name": "HSE06, without phonons or spin–orbit coupling, but for the values that name the coupling", "program": "dft", "known_error": "In our three tests on gaps that end in an empty f level, HSE06 without spin–orbit coupling lay 0 to 1.1 eV above the measured optical gap."}, "notes": ["The change that spin–orbit coupling makes to the gap is from HSE06 made self-consistent with it.", "The remaining notes are on the crystal's structure and ground state.", "Few compounds of Pa have been made, so a missing competing phase is likelier than usual."], "values": {"band_gap_eV": 3.05, "gap_type": "direct", "valence_top_at": "Γ", "conduction_bottom_at": "Γ", "least_direct_gap_eV": 3.05, "band_gap_with_spin_orbit_eV": 2.92, "least_direct_gap_with_spin_orbit_eV": 2.92}, "structure": {"cell": {"a": 10.325, "b": 6.893, "c": 6.799, "beta": 106.71}, "sites": [["Pa", "4i", 0.249, 0, 0.1462], ["Ge", "4i", 0.365, 0, 0.731], ["O", "4i", 0.2957, 0, 0.4667], ["O", "4i", 0.46, 0, 0.2057], ["O", "8j", 0.1989, 0.3095, 0.1483], ["Br", "4i", 0.0137, 0, 0.7587]], "relaxed_in": "r²SCAN", "starting_structure": "a calculated one from the Alexandria database"}, "ground_state": {"method": "r²SCAN", "program": "dft", "energy_above_hull_meV_per_atom": 64, "band_gap_eV": 2.04, "band_gap_with_spin_orbit_eV": 1.85, "magnetic_order": "none"}, "run_times": {"this_property": ["HSE06 single point with band energies, 2 runs (14 atoms): 68 s (18 k-points, bands at 1 k-point) and 3.5 min (48 k-points, bands at 10 k-points) on 16 vCPUs (Intel Xeon).", "HSE06+SOC single point with band energies (14 atoms, 18 k-points, bands at 1 k-point): 3.2 min on 16 vCPUs (Intel Xeon).", "Together these used 2.1 vCPU-hours."]}}